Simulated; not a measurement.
{"material": "Pt(111) on PtCoO₂(11−20) (delafossite structure)", "family": "metal films on metallic oxides", "design": {"metal": "Pt(111)", "substrate": "PtCoO2(11-20)"}, "interface": "Pt(111) on PtCoO₂(11−20) (delafossite structure)", "metal_structure": "fcc", "model": "A clean film on a clean face, at 0 K. It is strained to a common cell with at least six of its atoms to a layer, and never to a smaller one or a multiple of that, even where the two lattices match, so it usually meets the face at many different sites. The work of adhesion is the work to part them, or twice the metal's surface energy if that is less. The contact angle follows from it by the Young–Dupré equation.", "method": "r²SCAN+rVV10 with PAW at 450 eV, in the DFT code. The learned potential PET-MAD searched for the face's reconstruction and the film's placing, and DFT relaxed the lowest that it found, with the ceramic's lower half held and the film's outer layers rigid. There is no dipole correction. Each material's crystal and surface energy, and an insulator's band edges, were calculated once beforehand, and aren't among this design's timed runs.", "check_against_measurements": {"summary": "No measurement of wetting was found for these crystals, so the values are unchecked. On insulating oxides and halides, the same method's changes were 0.73 J/m² off, against 0.84 for predicting none.", "properties": {}}, "caution": "Some of these results are doubtful; see the notes after them.", "work_of_adhesion_J_per_m2": 2.43, "work_to_part_J_per_m2": 2.43, "work_to_part_before_sides_relax_J_per_m2": 2.66, "work_to_part_by_PET_MAD_J_per_m2": 1.84, "given_back_as_sides_relax_J_per_m2": {"film": 0.1, "ceramic": 0.13}, "contact_angle_degrees": 81, "metal_surface_energy_J_per_m2": 2.1, "ceramic_surface_energy_mean_of_both_faces_J_per_m2": 2.42, "first_layer_above_highest_ceramic_atom_angstrom": 2.14, "first_layer_to_nearest_ceramic_atom": {"Pt–Co": {"least_angstrom": 2.52, "mean_angstrom": 3.07, "film_atoms": 9, "film_atoms_near_the_least": 5, "near_means_within_angstrom": 0.35}, "Pt–Pt": {"least_angstrom": 2.52, "mean_angstrom": 3.17, "film_atoms": 9, "film_atoms_near_the_least": 3, "near_means_within_angstrom": 0.35}, "Pt–O": {"least_angstrom": 2.27, "mean_angstrom": 2.78, "film_atoms": 9, "film_atoms_near_the_least": 3, "near_means_within_angstrom": 0.35}}, "in_the_top_angstrom_of_a_cell_of_the_bare_face": "2 O, 1 Co and 1 Pt", "area_angstrom2": 57.7, "film_principal_strains": [0.0268, -0.0649], "angle_as_laid_between_film_shortest_in_plane_bond_and_face_shortest_repeat_degrees": 27.5, "k_mesh": [5, 2, 1], "crystals": ["PtCoO₂ is indexed in R-3m, with a = 2.811 Å, c = 17.763 Å, as DFT relaxed it. It started from the Materials Project's entry mp-19210, which PET-MAD relaxed first."], "structure_relaxed_by_PET_MAD": {"cell_angstrom": [[4.869, 0.0, 0.0], [1.623, 11.842, 0.0], [0.0, 0.0, 27.233]], "elements": ["Co", "Co", "Pt", "Pt", "O", "O", "O", "O", "Co", "Co", "Pt", "Pt", "O", "O", "O", "O", "Co", "Co", "Pt", "Pt", "O", "O", "O", "O", "Co", "Co", "Pt", "Pt", "O", "O", "O", "O", "Co", "Co", "Pt", "Pt", "O", "O", "O", "O", "Co", "Co", "Pt", "Pt", "O", "O", "O", "O", "Pt", "Pt", "Pt", "Pt", "Pt", "Pt", "Pt", "Pt", "Pt", "Pt", "Pt", "Pt", "Pt", "Pt", "Pt", "Pt", "Pt", "Pt", "Pt", "Pt", "Pt", "Pt", "Pt", "Pt", "Pt", "Pt", "Pt", "Pt", "Pt", "Pt", "Pt", "Pt", "Pt", "Pt", "Pt", "Pt"], "positions_angstrom": [[4.06, 2.964, 5.564], [2.437, 8.886, 5.564], [2.437, 0.004, 5.669], [0.814, 5.925, 5.669], [0.752, 3.955, 5.501], [3.998, 9.876, 5.501], [2.497, 1.975, 5.5], [5.743, 7.896, 5.5], [1.624, 2.963, 6.836], [4.87, 8.884, 6.836], [0.002, 0.002, 6.892], [3.248, 5.923, 6.892], [3.232, 3.935, 6.9], [1.609, 9.856, 6.9], [4.885, 1.99, 6.898], [3.262, 7.911, 6.898], [4.058, 2.96, 8.314], [2.435, 8.882, 8.314], [2.435, 0.0, 8.314], [0.812, 5.921, 8.314], [0.812, 3.927, 8.314], [4.058, 9.848, 8.314], [2.435, 1.994, 8.314], [5.681, 7.915, 8.314], [1.624, 2.962, 9.723], [4.868, 8.878, 9.728], [-0.001, -0.002, 9.705], [3.245, 5.921, 9.71], [3.256, 3.917, 9.717], [1.62, 9.84, 9.72], [4.875, 2.0, 9.716], [3.236, 7.926, 9.719], [4.063, 2.966, 11.158], [2.429, 8.874, 11.164], [2.435, -0.001, 11.104], [0.809, 5.921, 11.103], [0.81, 3.926, 11.152], [4.053, 9.846, 11.137], [2.441, 1.991, 11.124], [5.682, 7.917, 11.157], [1.658, 2.902, 12.574], [4.835, 8.939, 12.592], [-0.002, 0.005, 12.392], [3.238, 5.914, 12.398], [3.198, 3.939, 12.442], [1.591, 9.859, 12.523], [4.894, 1.992, 12.528], [3.294, 7.893, 12.448], [4.531, 2.589, 14.719], [7.124, 1.281, 14.527], [4.823, -0.035, 14.922], [4.469, 5.246, 14.716], [6.907, 3.896, 14.865], [4.296, 7.855, 14.884], [6.816, 6.518, 14.692], [8.991, 10.479, 14.59], [6.645, 9.175, 14.689], [6.398, 2.58, 17.172], [4.04, 1.291, 17.158], [6.601, -0.035, 17.048], [6.215, 5.236, 17.14], [3.889, 3.9, 17.087], [6.074, 7.873, 17.054], [8.578, 6.544, 17.186], [5.852, 10.493, 17.194], [8.381, 9.198, 17.137], [8.109, 2.591, 19.466], [5.764, 1.275, 19.466], [3.42, -0.041, 19.466], [7.928, 5.223, 19.466], [5.584, 3.907, 19.466], [7.748, 7.854, 19.466], [5.404, 6.538, 19.466], [7.568, 10.486, 19.466], [5.223, 9.17, 19.466], [4.862, 2.591, 21.733], [7.387, 1.275, 21.733], [5.043, -0.041, 21.733], [4.682, 5.223, 21.733], [7.207, 3.907, 21.733], [4.502, 7.854, 21.733], [7.027, 6.538, 21.733], [9.191, 10.486, 21.733], [6.846, 9.17, 21.733]]}, "structure_relaxed_by_DFT": {"cell_angstrom": [[4.869, 0.0, 0.0], [1.623, 11.842, 0.0], [0.0, 0.0, 27.233]], "elements": ["Co", "Co", "Pt", "Pt", "O", "O", "O", "O", "Co", "Co", "Pt", "Pt", "O", "O", "O", "O", "Co", "Co", "Pt", "Pt", "O", "O", "O", "O", "Co", "Co", "Pt", "Pt", "O", "O", "O", "O", "Co", "Co", "Pt", "Pt", "O", "O", "O", "O", "Co", "Co", "Pt", "Pt", "O", "O", "O", "O", "Pt", "Pt", "Pt", "Pt", "Pt", "Pt", "Pt", "Pt", "Pt", "Pt", "Pt", "Pt", "Pt", "Pt", "Pt", "Pt", "Pt", "Pt", "Pt", "Pt", "Pt", "Pt", "Pt", "Pt", "Pt", "Pt", "Pt", "Pt", "Pt", "Pt", "Pt", "Pt", "Pt", "Pt", "Pt", "Pt"], "positions_angstrom": [[4.06, 2.964, 5.564], [2.437, 8.886, 5.564], [2.437, 0.004, 5.669], [0.814, 5.925, 5.669], [0.752, 3.955, 5.501], [3.998, 9.876, 5.501], [2.497, 1.975, 5.5], [5.743, 7.896, 5.5], [1.624, 2.963, 6.836], [4.87, 8.884, 6.836], [0.002, 0.002, 6.892], [3.248, 5.923, 6.892], [3.232, 3.935, 6.9], [1.609, 9.856, 6.9], [4.885, 1.99, 6.898], [3.262, 7.911, 6.898], [4.058, 2.96, 8.314], [2.435, 8.882, 8.314], [2.435, 0.0, 8.314], [0.812, 5.921, 8.314], [0.812, 3.927, 8.314], [4.058, 9.848, 8.314], [2.435, 1.994, 8.314], [5.681, 7.915, 8.314], [1.628, 2.965, 9.717], [4.873, 8.882, 9.718], [0.003, 0.003, 9.667], [3.251, 5.924, 9.683], [3.256, 3.926, 9.708], [1.62, 9.851, 9.706], [4.88, 1.996, 9.706], [3.245, 7.92, 9.709], [4.071, 2.973, 11.152], [2.442, 8.881, 11.153], [2.44, 0.006, 11.081], [0.824, 5.928, 11.092], [0.827, 3.934, 11.133], [4.064, 9.861, 11.105], [2.444, 1.993, 11.104], [5.685, 7.923, 11.139], [1.672, 2.918, 12.554], [4.852, 8.951, 12.561], [0.007, 0.012, 12.365], [3.263, 5.926, 12.368], [3.225, 3.943, 12.437], [1.616, 9.861, 12.499], [4.903, 2.008, 12.512], [3.296, 7.916, 12.442], [4.599, 2.623, 14.678], [7.189, 1.338, 14.537], [4.917, 0.002, 14.887], [4.539, 5.302, 14.682], [6.974, 3.956, 14.812], [4.389, 7.904, 14.82], [6.89, 6.572, 14.679], [9.056, 10.536, 14.552], [6.73, 9.23, 14.679], [6.39, 2.571, 17.048], [4.034, 1.293, 17.075], [6.608, -0.036, 17.009], [6.214, 5.234, 17.074], [3.884, 3.906, 17.006], [6.076, 7.864, 17.008], [8.577, 6.538, 17.079], [5.849, 10.484, 17.092], [8.381, 9.197, 17.038], [8.065, 2.553, 19.349], [5.721, 1.237, 19.349], [3.376, -0.078, 19.349], [7.885, 5.185, 19.349], [5.54, 3.869, 19.349], [7.705, 7.816, 19.349], [5.36, 6.5, 19.349], [7.524, 10.448, 19.349], [5.18, 9.132, 19.349], [4.819, 2.553, 21.616], [7.344, 1.237, 21.616], [4.999, -0.078, 21.616], [4.639, 5.185, 21.616], [7.164, 3.869, 21.616], [4.458, 7.816, 21.616], [6.983, 6.5, 21.616], [9.147, 10.448, 21.616], [6.803, 9.132, 21.616]]}, "notes_on_the_results": {"known_limit": "There is no Hubbard U, and no spin unless the metal is a magnet, so the oxide's metal ions at the cut face may be poorly described. "}, "run_times": ["search of a film's placings with PET-MAD (84 atoms): 73 s on 16 vCPUs (AMD EPYC).", "r²SCAN+rVV10 relaxation of a slab, 5 runs (36 to 84 atoms): 48 to 130 s each on 16 vCPUs (AMD EPYC)."]}